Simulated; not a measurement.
{"formula": "MgIr5Al4", "space_group": "P4/mmm", "property": "electric field gradients and quadrupole couplings", "method": {"name": "r²SCAN", "program": "dft", "known_error": "These runs use's own PAW data, which differ from the ground state's."}, "notes": ["The gradients are for atoms at rest. Vzz is the tensor's principal value of largest size. A coupling is the size of eQVzz/h, for the isotope's tabulated quadrupole moment Q (Stone, IAEA, INDC(NDS)-0833, 2021). A site's number counts its element's sites in the structure's order.", "Spin–orbit coupling is left out, which can move the gradients at and beside Ir. In our tests it moved some heavy elements' by next to nothing, and Bi's in Bi₂Se₃ by over half."], "caution": "Some of these results are doubtful; see the notes after them.", "values": {"sites": {"Mg": {"Vzz_1e21_V_per_m2": 0.28, "asymmetry": 0.0, "isotope": "25Mg", "quadrupole_coupling_size_MHz": 1.35, "highest_NQR_line_MHz": 0.405}, "Ir1": {"Vzz_1e21_V_per_m2": -5.38, "asymmetry": 0.0, "Vzz_axis": "along c", "isotope": "191Ir", "quadrupole_coupling_size_MHz": 106, "highest_NQR_line_MHz": 53.1}, "Ir2": {"Vzz_1e21_V_per_m2": 9.33, "asymmetry": 0.0, "Vzz_axis": "along c", "isotope": "191Ir", "quadrupole_coupling_size_MHz": 184, "highest_NQR_line_MHz": 92.0}, "Ir3": {"Vzz_1e21_V_per_m2": -4.84, "asymmetry": 0.0, "Vzz_axis": "along c", "isotope": "191Ir", "quadrupole_coupling_size_MHz": 95.6, "highest_NQR_line_MHz": 47.8}, "Al1": {"Vzz_1e21_V_per_m2": -0.05, "asymmetry": 0.0, "isotope": "27Al", "quadrupole_coupling_size_MHz": 0.175, "highest_NQR_line_MHz": 0.053}, "Al2": {"Vzz_1e21_V_per_m2": 0.06, "asymmetry": 0.0, "isotope": "27Al", "quadrupole_coupling_size_MHz": 0.195, "highest_NQR_line_MHz": 0.059}}}, "structure": {"cell": {"a": 3.003, "c": 15.118}, "sites": [["Mg", "1a", 0, 0, 0], ["Ir", "1d", 0.5, 0.5, 0.5], ["Ir", "2h", 0.5, 0.5, 0.1086], ["Ir", "2h", 0.5, 0.5, 0.3035], ["Al", "2g", 0, 0, 0.1994], ["Al", "2g", 0, 0, 0.4]], "relaxed_in": "r²SCAN", "starting_structure": "a calculated one from the Alexandria database"}, "ground_state": {"method": "r²SCAN", "program": "dft", "energy_above_hull_meV_per_atom": 16, "magnetic_order": "none"}, "notes_on_the_results": {"notes": ["By Löwdin's projections in the DFT code, Ir1's d orbitals hold 8.19 electrons, and dxy + dx²−y² − (dxz + dyz)/2 − dz² is −0.01, with z along the axis of Vzz; Ir2's d orbitals hold 8.38 electrons, and dxy + dx²−y² − (dxz + dyz)/2 − dz² is −0.02, with z along the axis of Vzz; Ir3's d orbitals hold 8.19 electrons, and dxy + dx²−y² − (dxz + dyz)/2 − dz² is −0.01, with z along the axis of Vzz. These counts move charge from anions to cations, so they compare only between sites with like neighbours, and to about 0.03 electron. A positive imbalance makes Vzz more positive, but uneven p orbitals, which aren't counted, often outweigh it.", "The gradient at Ir1, Ir2 and Ir3 is less sure than the known error says.", "At Mg, Al1 and Al2, a coarser mesh of k-points may change the gradient by up to a quarter, or by 0.04 × 10²¹ V/m² where it is small."]}, "run_times": {"this_property": ["r²SCAN single point with electric field gradients (10 atoms, 2,888 k-points): 75 s on 4 vCPUs (Intel Xeon).", "r²SCAN single point with electric field gradients on a coarser k-mesh as a check (10 atoms, 1,350 k-points): 41 s on 4 vCPUs (Intel Xeon).", "r²SCAN single point (10 atoms, 676 k-points): 13 s on 4 vCPUs (AMD EPYC).", "Together these used 8.6 vCPU-minutes."]}}